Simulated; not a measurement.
{"formula": "YIrO5", "space_group": "C2/c", "property": "band gap", "method": {"name": "HSE06, without phonons or spin–orbit coupling, but for the values that name the coupling", "program": "dft", "known_error": "We have no test on such crystals, and in our tests on nine compounds of Pd, Pt or Ir without moments, none an oxide, fluoride or chloride, HSE06 missed the measured gap by 0.3 eV on average, either way."}, "notes": ["In our tests on eight semiconductors of Ru or Ir, HSE06's gaps were 0.3 eV wider than measured on average, and r²SCAN's were the nearer in six.", "HSE06's band edges were sought on its k-mesh, at points where the ground state's bands lie at or near their edges, and where its own levels pointed to a narrower gap. So a place that symmetry doesn't fix is usually taken from those bands, and is only rough.", "The change that spin–orbit coupling makes to the gap is from HSE06 made self-consistent with it.", "Coordinates of k are in the reciprocal axes of the conventional cell."], "values": {"band_gap_eV": 0.71, "gap_type": "indirect", "valence_top_at": "near k = (0, 0.5, 0)", "conduction_bottom_at": "Γ", "least_direct_gap_eV": 0.79, "least_direct_gap_at": "zone-boundary point k = (0.5, 0.5, 0)", "band_gap_with_spin_orbit_eV": 0.77, "least_direct_gap_with_spin_orbit_eV": 0.95}, "structure": {"cell": {"a": 8.935, "b": 6.467, "c": 7.369, "beta": 114.21}, "sites": [["Y", "4e", 0, 0.4595, 0.25], ["Ir", "4a", 0, 0, 0], ["O", "4e", 0, 0.1008, 0.25], ["O", "8f", 0.0141, 0.2964, 0.9686], ["O", "8f", 0.2168, 0.0178, 0.6125]], "relaxed_in": "r²SCAN", "starting_structure": "a calculated one from the Alexandria database"}, "ground_state": {"method": "r²SCAN", "program": "dft", "energy_above_hull_meV_per_atom": 135, "band_gap_eV": 0.0, "band_gap_with_spin_orbit_eV": 0.0, "magnetic_order": "none"}, "notes_on_the_results": {"notes": ["The structure was relaxed as a metal's, since r²SCAN leaves it no gap.", "The remaining notes are on the crystal's structure and ground state.", "Spin–orbit coupling takes the ground state's density of states at the Fermi level from 0.43 to 0.32 per eV per atom."]}, "run_times": {"this_property": ["HSE06 single point with band energies, 4 runs (14 atoms): from 19 s (48 k-points, bands at 7 k-points) to 39 s (75 k-points, bands at 13 k-points) on 16 vCPUs, summing to 2.0 min.", "HSE06 single point, 2 runs (14 atoms): 35 s (48 k-points) and 49 s (75 k-points) on 16 vCPUs (AMD EPYC).", "r²SCAN+SOC single point with band energies (14 atoms, 144 k-points, with a search for the band edges over many further k-points): 17 s on 16 vCPUs (AMD EPYC).", "HSE06+SOC single point (14 atoms, 48 k-points): 1.9 min on 16 vCPUs (AMD EPYC).", "HSE06+SOC single point with band energies (14 atoms, 48 k-points, bands at 7 k-points): 4.2 min on 16 vCPUs (AMD EPYC).", "Together these used 2.6 vCPU-hours."]}}